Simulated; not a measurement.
{"formula": "AgCuGa2O4", "space_group": "P-6m2", "property": "point defect", "of": {"defect": "Cu vacancy"}, "method": {"name": "r²SCAN supercell at one k-point, searched from several starting structures in PBEsol, corrected for its size, and set against HSE06's band edges", "program": "VASP 6.6.1, with our DFT code for the band edges and the permittivity, and pydefect 0.10.1 for the correction"}, "notes": ["Charges from +1 to −1 were calculated, in a supercell of 96 atoms whose images lie 10.3 Å apart. There, at one mean-value k-point, away from Γ, VASP relaxed seven defect structures with PBEsol, and then, with r²SCAN, the best at each charge that the defect held. A relaxation stops, often at its first step in the second functional, once it is predicted to gain under 4 meV more in the first or 8 meV in the second, and that gain is counted. One that runs out of steps may have up to 50 meV left. The size correction (after Kumagai and Oba) uses a static permittivity of 7.6 to 11.6 by axis.", "The remaining notes are on the crystal's structure and ground state.", "r²SCAN binds monovalent Cu in oxides too weakly against divalent Cu and the metal, by about 0.1 eV for each Cu atom in our test against measurement. So it makes Cu₂O unstable against CuO and Cu, though the real one is stable.", "r²SCAN puts Cu's and Ag's filled d levels too high, so such a compound's gap is typically 0.8 to 1.5 eV too narrow, and can close."], "caution": "Some of these results are doubtful; see the notes after them.", "values": {"host_band_gap_eV": 1.64, "stable_charges": [0, -1], "transition_levels": [{"charges": "0/-1", "above_valence_band_eV": 0.06, "below_conduction_band_eV": 1.58, "kind": "probably a shallow acceptor"}], "formation_energy_with_fermi_level_at_valence_band_top_eV": {"0": 1.48, "-1": 1.55}, "formation_energy_with_fermi_level_in_mid_gap_eV": 0.72, "growth_for_these_energies": {"favours_the_defect": "most", "chemical_potentials_from_elements_at_0_K_eV": {"Cu": -0.44}, "in_equilibrium_with": ["the phases into which the crystal would decompose, in its place", "O₂ gas at 1000 K and 1 bar", "solid CuO from the Materials Project"]}, "opposite_growth": {"chemical_potentials_from_elements_at_0_K_eV": {"Cu": -0.1}, "in_equilibrium_with": ["the phases into which the crystal would decompose, in its place", "solid CuO from the Materials Project", "solid Ga₂O₃ from the Materials Project", "solid CuGaO₂ from the Materials Project"], "adds_to_formation_energy_eV": 0.34}, "unpaired_electrons": {"0": 1, "-1": 0}}, "structure": {"cell": {"a": 2.976, "c": 11.924}, "sites": [["Ag", "1a", 0, 0, 0], ["Cu", "1d", "1/3", "2/3", 0.5], ["Ga", "2i", "2/3", "1/3", 0.2605], ["O", "2g", 0, 0, 0.1763], ["O", "2h", "1/3", "2/3", 0.3449]], "relaxed_in": "r²SCAN", "starting_structure": "a calculated one from the Open Quantum Materials Database"}, "ground_state": {"method": "r²SCAN", "program": "our DFT code", "energy_above_hull_meV_per_atom": 31, "magnetic_order": "none"}, "notes_on_the_results": {"notes": ["Aligned by the mean electrostatic potential, HSE06's valence-band top lies 0.78 eV below r²SCAN's, and its conduction-band bottom 0.23 eV above r²SCAN's, whose gap is 0.64 eV with the supercell's settings. Unless it is said below, a deep level stays put while those edges move, so its depth changes by that edge's shift.", "At a charge of 0 the hole has a wide orbital made of the band's own states, so that hole's energy is counted from the valence-band top, and moves with it from r²SCAN to HSE06.", "At a charge of −1, its 2 nearest O (at first 1.85 Å away) move by under 0.05 Å on average. At a charge of 0, with one unpaired electron and 85% of the atoms' spin on eight Cu, its 2 nearest O (at first 1.85 Å away) move about 0.05 Å outwards.", "These energies put the crystal 31 meV per atom above its competing phases of other formulas, so it is taken as level with them, which narrows the chemical potentials' range or fixes them.", "With the Fermi level at the valence-band top, the formation energy is 2.19 eV at a charge of +1. By these runs that charge is never stable, and in a larger cell the defect may not keep it.", "O₂ is taken as no richer than at 1000 K and 1 bar, and all else is at 0 K. With the Fermi level less than 0.10 eV below the conduction-band bottom its energy is below zero, so it would form until it had pushed the Fermi level back.", "The level (0/−1) is probably shallow, since nearly all of its depth is the correction for the cell's size."], "on_the_method": {"known_error": "This sort of defect wasn't checked systematically, but donors' levels deeper than 0.1 eV were 0.4 eV from measured ones on average, and anion vacancies' 0.6 eV; formation energies were 0.5 eV off for Schottky and Frenkel pairs, nearly all in halides, and a like calculation of neutral oxygen vacancies was 0.8 eV off."}}, "run_times": {"this_property": ["Our DFT code, r²SCAN single point (8 atoms, 128 k-points): 8 s on 4 vCPUs (AMD EPYC).", "Our DFT code, HSE06 single point with band energies (8 atoms, 243 k-points, bands at 4 k-points): 70 s on 16 vCPUs (AMD EPYC).", "Our DFT code, r²SCAN single point with band energies (8 atoms, 300 k-points, bands at 4 k-points): 6 s on 4 vCPUs (AMD EPYC).", "Our DFT code, r²SCAN DFPT Γ-point phonons, permittivity and Born charges with their ground state (8 atoms, 363 k-points, further k-points of its own for the field's response): 34 s on 16 vCPUs (AMD EPYC).", "pydefect, finite-size charge corrections, 7 runs: 2 to 4 s each on 4 vCPUs (AMD EPYC), summing to 20 s.", "Its runs, timed or not, include those on the perfect crystal, and any on an element, but not those behind its hull of competing phases."]}}